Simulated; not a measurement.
{"formula": "MgGa4O7", "space_group": "C2/c", "property": "large polarons", "method": {"name": "r²SCAN, by Fröhlich's model and Feynman's solution of it, from the band masses, the Born charges and the vibrations at Γ", "program": "dft", "known_error": "In our tests on six simple semiconductors and halides, the electrons' coupling lay within 20% of the value that follows from measurements in five (listed by Devreese, arXiv:cond-mat/0004497) and was half of it in CuCl (whose measured phonon we took from memory), and holes, edges of d or f bands and compounds of Pb, Bi or Po weren't tested."}, "notes": ["Masses are in electron masses, at the polar phonons' energy from each band edge, and α is the Fröhlich coupling. The model leaves out short-range forces, which can trap a carrier whatever its α.", "Here k is in the reciprocal vectors of the cell that is given.", "The remaining notes are on the crystal's structure and ground state.", "The gap in r²SCAN is typically 20 to 30% too narrow, by our tests."], "structure": {"cell": {"a": 12.581, "b": 8.856, "c": 5.471, "beta": 104.97}, "sites": [["Mg", "4e", 0, 0.2194, 0.25], ["Ga", "8f", 0.1212, 0.4359, 0.7133], ["Ga", "8f", 0.1465, 0.0836, 0.8319], ["O", "4e", 0, 0.4541, 0.25], ["O", "8f", 0.1014, 0.2414, 0.6141], ["O", "8f", 0.1053, 0.0849, 0.1302], ["O", "8f", 0.1994, 0.4364, 0.0553]], "relaxed_in": "r²SCAN", "starting_structure": "a guess, made by putting other elements into another crystal's structure, and relaxing or resizing it with learned potentials"}, "values": {"electron_frohlich_coupling": 2.25, "electron_polaron_binding_meV": 117, "electron_polaron_mass_m_e": 0.52, "hole_frohlich_coupling": 5.75, "hole_polaron_binding_meV": null, "hole_polaron_mass_m_e": null, "mean_longitudinal_polar_phonon_meV": 51}, "ground_state": {"method": "r²SCAN", "program": "dft", "energy_above_hull_meV_per_atom": 41, "magnetic_order": "none"}, "notes_on_the_results": {"notes": ["ε∞ is 3.22 and ε₀ is 13.5, and 1/ε∞ − 1/ε₀, as a mean over directions, is 0.223. The longitudinal polar modes that screen most lie between 14 and 100 meV. One mean stands for them only roughly.", "Electrons, at Γ: the conductivity mass is 0.33, and α uses ⟨√m⟩² = 0.33. Summed over the polar modes, α is 2.25, and with a mean phonon of 51 meV the length √(ħ/2mω) is 15.1 Å. The polaron is bound by 117 meV, and its mass is 0.52.", "Holes, at Γ: the conductivity mass is 2.6, and α uses ⟨√m⟩² = 2.3. Summed over the polar modes, α is 5.75, and with a mean phonon of 51 meV the length √(ħ/2mω) is 5.7 Å. The polaron is bound by 328 meV, and its mass is 25. With the band's anisotropy, the coupling adds to the polaron's mass, to first order, as α = 7.99 would in a round band. By direction and band, the masses run from about 0.66 to 4.7 or more, so one mass stands for them only roughly. The polaron's binding and mass count as no value, since so strongly coupled a carrier may well trap itself and hop, which a large polaron's model doesn't describe. Another valley at a point near k = (0.53, 0, 0.26), 0.08 eV further from the gap, is left out.", "Each band within 0.12 eV of an edge is calculated out to 0.4 Å⁻¹ from it, and interpolated smoothly between the calculated directions. The conductivity mass is from the carriers' mean squared speed in those bands, by Boltzmann's weights. Their kT is set to two fifths of the phonons' energy, so that a parabolic band's current would be carried at that energy.", "For the coupling and the range of masses, a band is taken as a parabola in each direction, which understates α and the polaron's mass where it flattens further out. Where it doesn't reach the phonons' energy, the parabola is fitted where it comes nearest to that, and is rough. In the coupling, a split-off band counts by its Boltzmann factor at 300 K, or is left out if it's over 0.04 eV away and flat in some direction. A polaron's mass is the conductivity mass times the factor that Feynman's whole solution gives for the ellipsoid that best fits its band."]}, "run_times": {"this_property": ["r²SCAN DFPT Γ-point phonons, permittivity and Born charges with their ground state (24 atoms, 36 k-points, further k-points of its own for the field's response): 65 s on 16 vCPUs (AMD EPYC).", "r²SCAN single point with band energies, 3 runs (24 atoms, 36 k-points): from 9 s (bands at 34 k-points) to 16 s (bands at 105 k-points) on 16 vCPUs (AMD EPYC), summing to 34 s.", "r²SCAN single point with band energies (24 atoms, 36 k-points, bands at 16 k-points): 18 s on 4 vCPUs (AMD EPYC).", "Together these used 28 vCPU-minutes."]}}